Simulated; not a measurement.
{"formula": "Li2CaSi", "space_group": "Pmmn", "property": "electric field gradients and quadrupole couplings", "method": {"name": "r²SCAN", "program": "dft", "known_error": "In our tests on 74 crystals, 83 quadrupole couplings of various elements lay typically 10% from the measured ones, and within 25% four times in five, though small ones can be far off."}, "notes": ["The gradients are for atoms at rest. Vzz is the tensor's principal value of largest size. A coupling is the size of eQVzz/h, for the isotope's tabulated quadrupole moment Q (Stone, IAEA, INDC(NDS)-0833, 2021)."], "caution": "Some of these results are doubtful; see the notes after them.", "structure": {"origin_choice": 2, "cell": {"a": 4.579, "b": 5.75, "c": 6.31}, "sites": [["Li", "4e", 0.25, 0.0264, 0.0994], ["Ca", "2a", 0.25, 0.25, 0.5684], ["Si", "2b", 0.25, 0.75, 0.7608]], "relaxed_in": "r²SCAN", "starting_structure": "a calculated one from the Open Quantum Materials Database"}, "values": {"sites": {"Li": {"Vzz_1e21_V_per_m2": 0.26, "asymmetry": 0.22, "Vzz_axis": "at 43° to its shortest bond (to Li)", "isotope": "7Li", "quadrupole_coupling_size_MHz": 0.251, "highest_NQR_line_MHz": 0.127}, "Ca": {"Vzz_1e21_V_per_m2": -1.37, "asymmetry": 0.35, "isotope": "43Ca", "quadrupole_coupling_size_MHz": 1.35, "highest_NQR_line_MHz": 0.285}, "Si": {"Vzz_1e21_V_per_m2": 0.92, "asymmetry": 0.63}}}, "ground_state": {"method": "r²SCAN", "program": "dft", "energy_above_hull_meV_per_atom": 0, "magnetic_order": "none"}, "notes_on_the_results": {"notes": ["At Ca and Si, a coarser mesh of k-points may change the gradient by up to a quarter, or by 0.04 × 10²¹ V/m² where it is small.", "The remaining notes are on the crystal's structure and ground state.", "Only estimates put some other structures of this formula higher, so one may still be lower. They rest partly on a stored DFT result in the DFT code's r²SCAN+rVV10, shifted by a fit to the scale of the DFT code's r²SCAN, and partly on a structure that a learned potential relaxed, and DFT didn't."]}, "run_times": {"this_property": ["r²SCAN single point with electric field gradients, 2 runs (8 atoms): 8 s (1,120 k-points) and 17 s (2,340 k-points) on 16 vCPUs (Intel Xeon)."]}}